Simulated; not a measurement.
{"formula": "Mg2InVN4", "space_group": "Pmn2_1", "property": "large polarons", "method": {"name": "r²SCAN, by Fröhlich's model and Feynman's solution of it, from the band masses, the Born charges and the vibrations at Γ", "program": "dft", "known_error": "In our tests on six simple semiconductors and halides, the electrons' coupling lay within 20% of the value that follows from measurements in five (listed by Devreese, arXiv:cond-mat/0004497) and was half of it in CuCl (whose measured phonon we took from memory), and holes, edges of d or f bands and compounds of Pb, Bi or Po weren't tested."}, "notes": ["Spin–orbit coupling is left out. Where an edge is made of the levels of In, other than s levels, it can change that carrier's mass severalfold, and the other values change with the mass.", "Masses are in electron masses, at the polar phonons' energy from each band edge, and α is the Fröhlich coupling. The model leaves out short-range forces, which can trap a carrier whatever its α.", "Here k is in the reciprocal vectors of the cell that is given.", "The remaining notes are on the crystal's structure and ground state.", "The gap in r²SCAN is typically 20 to 30% too narrow, by our tests."], "values": {"electron_frohlich_coupling": null, "electron_polaron_binding_meV": null, "electron_polaron_mass_m_e": null, "hole_frohlich_coupling": null, "hole_polaron_binding_meV": null, "hole_polaron_mass_m_e": null, "mean_longitudinal_polar_phonon_meV": 79}, "structure": {"cell": {"a": 6.659, "b": 5.797, "c": 5.313}, "sites": [["Mg", "4b", 0.2481, 0.1677, 0], ["In", "2a", 0, 0.3444, 0.4987], ["V", "2a", 0, 0.6735, 0.9933], ["N", "2a", 0, 0.3722, 0.0898], ["N", "2a", 0, 0.6846, 0.6562], ["N", "4b", 0.2236, 0.8234, 0.1064]], "relaxed_in": "r²SCAN", "starting_structure": "a calculated one from the Alexandria database"}, "ground_state": {"method": "r²SCAN", "program": "dft", "energy_above_hull_meV_per_atom": 10, "magnetic_order": "none"}, "notes_on_the_results": {"notes": ["ε∞ is 5.81 and ε₀ is 11.8, and 1/ε∞ − 1/ε₀, as a mean over directions, is 0.0874. The longitudinal polar modes that screen most lie between 46 and 104 meV.", "Electrons, at a point near k = (0, 0.5, 0.43): the conductivity mass is 3.8, and α uses ⟨√m⟩² = 4.6, over 2 bands. Summed over the polar modes, α is 2.55, and with a mean phonon of 79 meV the length √(ħ/2mω) is 3.2 Å. The polaron is bound by 209 meV, and its mass is 7.2. With the band's anisotropy, the coupling is taken to add to the polaron's mass as α = 3.09 would in a round band. The bands' mixing, which is left out, would make the polaron heavier. By direction and band, the masses run from about 2.1 to 23 or more, so one mass stands for them only roughly. So heavy a carrier, with so short a length, may really be a small polaron, which this model doesn't describe. None of these numbers for the electrons counts as a value, since in r²SCAN another valley at a point near k = (0, 0.31, 0.24), or a flat stretch of the band, lies within 0.05 eV of their edge, and the model leaves that out.", "Holes, at the zone-boundary point k = (0, 0.5, 0): the conductivity mass is 1.5, and α uses ⟨√m⟩² = 1.6. Summed over the polar modes, α is 1.51, and with a mean phonon of 79 meV the length √(ħ/2mω) is 5.4 Å. That is only a few atomic spacings, so the model's values are rough. The polaron is bound by 122 meV, and its mass is 2.1. By direction and band, the masses run from about 0.92 to 2.9 or more, so one mass stands for them only roughly. None of these numbers for the holes counts as a value, since in r²SCAN another valley at a point near k = (0, 0, 0.28), or a flat stretch of the band, lies within 0.05 eV of their edge, and the model leaves that out."]}, "run_times": {"this_property": ["r²SCAN DFPT Γ-point phonons, permittivity and Born charges with their ground state (16 atoms, 72 k-points, further k-points of its own for the field's response): 56 s on 16 vCPUs (Intel Xeon).", "r²SCAN single point with band energies (16 atoms, 48 k-points, bands at 105 k-points): 9 s on 16 vCPUs (AMD EPYC).", "r²SCAN single point with band energies, 4 runs (16 atoms, 48 k-points): from 8 s (bands at 8 k-points) to 40 s (bands at 56 k-points) on 4 vCPUs, summing to 92 s.", "Together these used 23 vCPU-minutes."]}}